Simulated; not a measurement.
{"formula": "Mg11Pd4Au9", "space_group": "Cmmm", "property": "relaxed structure and formation energy", "method": {"name": "r²SCAN", "program": "dft", "known_error": "On alloys and other crystals with few anions or none in our tests, it missed measured formation enthalpies by 0.05 eV per atom and volumes by 1.5% on average. Its competing phases and elements may have used any of our builds. Put on one zero, their energies agreed within 0.13 meV per atom in nine of ten, but about one magnetic run in fifty ended in another state."}, "notes": ["A learned potential took the relaxation's first steps, and DFT finished it. No distortion of lower symmetry was looked for, except any that an order of spins or orbitals brings, so the crystal may be unstable against one.", "The values with spin–orbit coupling rest on a further run, with no atom moved. All the others leave it out.", "The hull is built from a list of measured and predicted phases of these elements, in the same method. Most of those were relaxed by a learned potential and then loosely by DFT, which in a few left the potential's cell as it was.", "In our tests the cohesive energies of 22 transition metals missed by 0.4 eV per atom on average, and a compound carries its elements' errors in proportion.", "The states at the Fermi level are averaged over about 0.1 eV.", "A label such as Mg1 counts that element's sites, in the structure's order.", "The formation energy is relative to hcp Mg, fcc Pd (ferromagnetic in r²SCAN, unlike the real metal; the moments lower that metal by about 10 meV per Pd atom) and fcc Au.", "Our list of phases has no other structure of this formula, so none was compared."], "structure": {"cell": {"a": 13.529, "b": 19.173, "c": 3.17}, "sites": [["Mg", "2a", 0, 0, 0], ["Mg", "4g", 0.2352, 0, 0], ["Mg", "4i", 0, 0.1807, 0], ["Mg", "4i", 0, 0.3742, 0], ["Mg", "8p", 0.2355, 0.1725, 0], ["Pd", "8q", 0.1621, 0.4159, 0.5], ["Au", "2c", 0.5, 0, 0.5], ["Au", "8q", 0.113, 0.2704, 0.5], ["Au", "8q", 0.1144, 0.0895, 0.5]], "relaxed_in": "r²SCAN", "before_relaxation": {"source": "a calculated one from the Alexandria database", "space_group": "Cmmm", "cell": {"a": 13.767, "b": 19.824, "c": 3.09}, "sites": [["Mg", "2a", 0, 0, 0], ["Mg", "4g", 0.2418, 0, 0], ["Mg", "4i", 0, 0.1781, 0], ["Mg", "4i", 0, 0.3735, 0], ["Mg", "8p", 0.2351, 0.1739, 0], ["Pd", "8q", 0.1597, 0.413, 0.5], ["Au", "2c", 0.5, 0, 0.5], ["Au", "8q", 0.1122, 0.2691, 0.5], ["Au", "8q", 0.1172, 0.0873, 0.5]]}}, "values": {"formation_energy_eV_per_atom": -0.586, "energy_above_hull_meV_per_atom": 43, "cohesive_energy_eV_per_atom": 3.34, "band_gap_eV": 0.0, "states_at_fermi_level_per_eV_per_atom": 0.3, "unenhanced_sommerfeld_coefficient_mJ_per_K2_per_mol_of_atoms": 0.71, "density_g_per_cm3": 9.96, "volume_Å3_per_atom": 17.13, "magnetic_order": "none", "formation_energy_with_spin_orbit_eV_per_atom": -0.591, "band_gap_with_spin_orbit_eV": 0.0, "states_at_fermi_level_with_spin_orbit_per_eV_per_atom": 0.31, "dimensions_of_bonding": 3, "is_polar": false, "nearest_neighbours_Å": {"Mg–Pd": 2.65, "Pd–Au": 2.72, "Mg–Au": 2.78}, "neighbours": {"Mg1 and Mg3": "8 Au at 2.79 to 2.82 Å and 4 Mg at 3.17 to 3.19 Å", "Mg2": "4 Pd at 2.65 Å, 4 Au at 2.85 Å and 3 Mg (2 at 3.17 and 1 at 3.18 Å)", "Mg4": "4 Pd at 2.82 Å, 6 Au (2 at 2.89 and 4 at 2.97 Å) and 2 Mg at 3.17 Å", "Mg5": "2 Pd at 2.70 Å, 6 Au (2 at 2.78, 2 at 2.81 and 2 at 2.96 Å) and 4 Mg (1 at 3.00, 2 at 3.17 and 1 at 3.19 Å)", "Pd": "6 Mg (2 at 2.65, 2 at 2.70 and 2 at 2.82 Å), 3 Au (1 at 2.72, 1 at 2.87 and 1 at 3.02 Å) and 3 Pd (2 at 3.17 and 1 at 3.23 Å)", "Au1": "4 Pd at 2.72 Å, 4 Mg at 2.89 Å and 2 Au at 3.17 Å", "Au2": "8 Mg at 2.79 to 2.97 Å, 1 Pd at 2.87 Å and 3 Au (1 at 3.06 and 2 at 3.17 Å)", "Au3": "8 Mg at 2.78 to 2.85 Å, 1 Pd at 3.02 Å and 3 Au (1 at 3.10 and 2 at 3.17 Å)"}, "lowest_mixture_of_other_formulas": [{"formula": "Mg4PdAu3", "space_group": "R-3m", "share_of_atoms": 0.667, "formation_energy_eV_per_atom": -0.642, "structure_is_from": "Alexandria"}, {"formula": "MgPdAu2", "space_group": "P4/mmm", "share_of_atoms": 0.167, "formation_energy_eV_per_atom": -0.536, "structure_is_from": "Alexandria"}, {"formula": "Mg2PdAu", "space_group": "Fm-3m", "share_of_atoms": 0.167, "formation_energy_eV_per_atom": -0.668, "structure_is_from": "the Materials Project"}], "energy_above_that_mixture_meV_per_atom": 43}, "notes_on_the_results": {"notes": ["No lower state came from starting with parallel or opposed spins."]}, "run_times": {"relaxation_and_ground_state": ["The learned potential PET-MAD, first guess at the structure, which DFT may not use (24 atoms): 16 s on 4 vCPUs (AMD EPYC).", "r²SCAN single point (24 atoms, 24 k-points, spin-polarised): 36 s on 4 vCPUs (Intel Xeon).", "r²SCAN single point, 11 runs: from 10 s (24 atoms, 240 k-points) to 97 s (24 atoms, 99 k-points, spin-polarised, light settings) on 16 vCPUs, summing to 6.3 min.", "r²SCAN relaxation, 2 runs (24 atoms): 56 s (108 k-points, 10 steps) and 65 s (240 k-points, 7 steps) on 16 vCPUs (Intel Xeon).", "r²SCAN single point with band energies (24 atoms, 108 k-points, bands at 120 k-points): 52 s on 16 vCPUs (Intel Xeon).", "r²SCAN single point with density of states (24 atoms, 81 k-points, 648-point k-mesh for the density of states): 54 s on 16 vCPUs (Intel Xeon).", "r²SCAN+SOC single point with density of states (24 atoms, 81 k-points, 648-point k-mesh for the density of states): 2.9 min on 16 vCPUs (Intel Xeon).", "Together these used 3.5 vCPU-hours."]}}